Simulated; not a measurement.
{"formula": "Mn2Pd9Au", "space_group": "P4/mmm", "property": "relaxed structure and formation energy", "method": {"name": "r²SCAN", "program": "dft", "known_error": "On magnetic metals in our tests, it missed measured formation enthalpies by 0.08 eV per atom and volumes by 2% on average. Its competing phases and elements may have used any of our builds. Put on one zero, their energies agreed within 0.13 meV per atom in nine of ten, but about one magnetic run in fifty ended in another state."}, "notes": ["A learned potential took the relaxation's first steps, and DFT finished it. No distortion of lower symmetry was looked for, except any that an order of spins or orbitals brings, so the crystal may be unstable against one.", "The values with spin–orbit coupling rest on a further run, with no atom moved and the spins started along c. All the others leave it out.", "The hull is built from a list of measured and predicted phases of these elements, in the same method. Most of those were relaxed by a learned potential and then loosely by DFT, which in a few left the potential's cell as it was.", "In our tests the cohesive energies of 22 transition metals missed by 0.4 eV per atom on average, and a compound carries its elements' errors in proportion.", "The states at the Fermi level are averaged over about 0.1 eV.", "A label such as Pd1 counts that element's sites, in the structure's order.", "The formation energy is relative to antiferromagnetic δ-Mn (lower in r²SCAN than its usual form), fcc Pd (ferromagnetic in r²SCAN, unlike the real metal; the moments lower that metal by about 10 meV per Pd atom) and fcc Au.", "Our list of phases has no other structure of this formula, so none was compared.", "r²SCAN can give a metal moments that are too large, or that the real one lacks, and can choose the wrong order."], "values": {"formation_energy_eV_per_atom": -0.269, "energy_above_hull_meV_per_atom": 5, "cohesive_energy_eV_per_atom": 4.17, "band_gap_eV": 0.0, "states_at_fermi_level_per_eV_per_atom": 0.83, "unenhanced_sommerfeld_coefficient_mJ_per_K2_per_mol_of_atoms": 1.96, "density_g_per_cm3": 11.59, "volume_Å3_per_atom": 15.1, "magnetic_order": "antiferromagnetic", "kind_of_order_is_decided_in_this_method": true, "net_moment_μB_per_formula_unit": 0.0, "formation_energy_with_spin_orbit_eV_per_atom": -0.269, "band_gap_with_spin_orbit_eV": 0.0, "states_at_fermi_level_with_spin_orbit_per_eV_per_atom": 0.84, "dimensions_of_bonding": 3, "is_polar": false, "nearest_neighbours_Å": {"Mn–Pd": 2.74, "Pd–Pd": 2.75, "Pd–Au": 2.77}, "neighbours": {"Mn": "12 Pd (4 at 2.74, 4 at 2.76 and 4 at 2.77 Å) [cuboctahedron]", "Pd1": "4 Au at 2.77 Å and 8 Pd at 2.82 Å [cuboctahedron]", "Pd2": "8 Pd (4 at 2.75 and 4 at 2.77 Å) and 4 Mn at 2.76 Å [cuboctahedron]", "Pd3": "8 Pd at 2.75 Å and 4 Mn at 2.77 Å [cuboctahedron]", "Pd4": "2 Mn at 2.74 Å, 8 Pd (2 at 2.75, 4 at 2.77 and 2 at 2.82 Å) and 2 Au at 2.82 Å [cuboctahedron]", "Au": "12 Pd (4 at 2.77 and 8 at 2.82 Å) [cuboctahedron]"}, "shortest_distances_of_other_pairs_Å": {"Mn–Mn": 3.89, "Au–Au": 3.92, "Mn–Au": 3.95}, "lowest_mixture_of_other_formulas": [{"formula": "MnPd5", "space_group": "Cmmm", "share_of_atoms": 0.375, "formation_energy_eV_per_atom": -0.261, "structure_is_by_analogy": true}, {"formula": "MnPd5Au2", "space_group": "Pbam", "share_of_atoms": 0.333, "formation_energy_eV_per_atom": -0.249, "structure_is_by_analogy": true}, {"formula": "Mn3Pd11", "space_group": "Cmmm", "share_of_atoms": 0.292, "formation_energy_eV_per_atom": -0.321, "structure_is_from": "our own calculations"}], "energy_above_that_mixture_meV_per_atom": 5}, "structure": {"cell": {"a": 3.918, "c": 11.801}, "sites": [["Mn", "2g", 0, 0, 0.335], ["Pd", "1c", 0.5, 0.5, 0], ["Pd", "2e", 0, 0.5, 0.5], ["Pd", "2h", 0.5, 0.5, 0.3363], ["Pd", "4i", 0, 0.5, 0.1722], ["Au", "1a", 0, 0, 0]], "relaxed_in": "r²SCAN", "before_relaxation": {"source": "a calculated one from the Alexandria database", "space_group": "P4/mmm", "cell": {"a": 3.943, "c": 11.891}, "sites": [["Mn", "2g", 0, 0, 0.3352], ["Pd", "1c", 0.5, 0.5, 0], ["Pd", "2e", 0, 0.5, 0.5], ["Pd", "2h", 0.5, 0.5, 0.3371], ["Pd", "4i", 0, 0.5, 0.1736], ["Au", "1a", 0, 0, 0]]}}, "notes_on_the_results": {"notes": ["The relaxed crystal is itself among the listed phases, one from Alexandria."]}, "run_times": {"relaxation_and_ground_state": ["The learned potential PET-OMat, first guess at the structure, which DFT may not use (12 atoms): 10 s on 4 vCPUs (AMD EPYC).", "r²SCAN single point, 4 runs (12 atoms, spin-polarised): from 13 s (50 k-points) to 28 s (256 k-points, light settings) on 4 vCPUs (AMD EPYC), summing to 88 s.", "r²SCAN single point, 14 runs (spin-polarised): from 16 s (24 atoms, 128 k-points, light settings) to 70 s (48 atoms, 64 k-points, light settings) on 16 vCPUs (AMD EPYC), summing to 6.2 min.", "r²SCAN relaxation (12 atoms, 196 k-points, spin-polarised, 4 steps): 13 s on 16 vCPUs (AMD EPYC).", "r²SCAN single point with band energies (24 atoms, 324 k-points, bands at 77 k-points, spin-polarised): 86 s on 16 vCPUs (AMD EPYC).", "r²SCAN single point with density of states (24 atoms, 98 k-points, 784-point k-mesh for the density of states, spin-polarised): 54 s on 16 vCPUs (AMD EPYC).", "r²SCAN+SOC single point with density of states (24 atoms, 98 k-points, 784-point k-mesh for the density of states): 3.5 min on 16 vCPUs (AMD EPYC).", "Together these used 3.4 vCPU-hours."]}}